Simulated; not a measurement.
{"formula": "CrCo6Ga5", "space_group": "Cmmm", "property": "orbital make-up of the electronic states", "method": {"name": "r²SCAN, with Löwdin's projections of the states", "program": "our DFT code", "known_error": "In our tests on 61 crystals, our DFT code and VASP agreed within 0.05 eV on a centre and 1 point on a share nine times in ten, but another choice of orbitals often changes a share by 10 to 60% of itself, and typically moves a centre by 0.1 eV, or by 0.3 for an early metal's d and 0.7 for a metal's p."}, "notes": ["Our DFT code projects the states on free atoms' orbitals, made orthogonal by Löwdin's method, and our own script averages over energy, so counts and shares are approximate.", "A shell's centre is the mean energy of the middle 80% of its filled states, over all its element's atoms, and its marks are the means around their 10% and 90% points. Its count includes its share of the bonds, so a formally empty shell has one too.", "Energies are from the Fermi level, and states are counted down to −12 eV, or −17 for Cr 3d, Ga 4s and Ga 4p. A shell may have gaps between its marks, so its centre is a mean and needn't be a level. Weight in a distant band can pull a mark far out, and the centre too.", "Densities of states are of both spins, and are converged to about 5%, except beside narrow peaks and in dips. Those at the Fermi level are averaged over about 0.1 eV, so beside a steep edge they take in its tail.", "The rest of the states lies in shells that aren't named, such as most elements' outer s, or in no orbital, as between the atoms. Most metals' empty p shells aren't projected on, so their neighbours' counts and shares take in part of that weight.", "The remaining notes are on the crystal's structure and ground state.", "r²SCAN puts the magnetic metals Cr, Fe and Co too low in energy beside many of their compounds, so one that has been made can seem unstable, most of all where that element is among its competing phases.", "r²SCAN can give a metal moments that are too large, or that the real one lacks, and can choose the wrong order."], "values": {"filled_shells": {"Cr 3d": {"electrons_per_atom": 5.1, "centre_eV": -1.9, "lower_mark_eV": -4.5, "upper_mark_eV": -0.4}, "Co 3d": {"electrons_per_atom": 8.0, "centre_eV": -1.82, "lower_mark_eV": -3.8, "upper_mark_eV": -0.7}, "Ga 4s": {"electrons_per_atom": 1.1, "centre_eV": -7.64, "lower_mark_eV": -10.6, "upper_mark_eV": -4.0}, "Ga 4p": {"electrons_per_atom": 2.4, "centre_eV": -4.38, "lower_mark_eV": -8.8, "upper_mark_eV": -1.5}}, "states_at_the_fermi_level_per_eV_per_atom": 0.41, "mean_states_per_eV_per_atom_in_ranges_from_the_fermi_level": {"−1.5 to 0 eV": 1.42, "−0.3 to 0 eV": 0.48, "0 to 0.3 eV": 0.41, "0 to 1.5 eV": 0.48}, "shares_at_the_fermi_level_percent": {"Co 3d": 61, "Cr 3d": 20, "Ga 4p": 11, "Ga 4s": 2, "the rest": 6}, "states_at_the_fermi_level_per_eV_per_atom_of_its_element": {"Cr 3d": 0.97, "Co 3d": 0.5, "Ga 4s": 0.017, "Ga 4p": 0.11}}, "structure": {"cell": {"a": 4.083, "b": 12.258, "c": 5.586}, "sites": [["Cr", "2a", 0, 0, 0], ["Co", "4l", 0, 0.5, 0.2543], ["Co", "8n", 0, 0.168, 0.2502], ["Ga", "2d", 0, 0, 0.5], ["Ga", "4i", 0, 0.3384, 0], ["Ga", "4j", 0, 0.3336, 0.5]], "relaxed_in": "r²SCAN", "starting_structure": "a calculated one from the Alexandria database"}, "ground_state": {"method": "r²SCAN", "program": "our DFT code", "energy_above_hull_meV_per_atom": 20, "magnetic_order": "antiferromagnetic"}, "notes_on_the_results": {"notes": ["Within 1.5 eV of the Fermi level the density of states, per eV and atom and averaged over about 0.1 eV, is highest (2.23) at −1.30 eV. It stays above half of that from −2.03 to −0.48 eV, which reaches beyond those 1.5 eV. Within 1.5 eV of the Fermi level it is lowest (0.34) at +1.00 eV."]}, "run_times": {"this_property": ["Our DFT code, r²SCAN single point with density of states (24 atoms, 324 k-points, 1,734-point k-mesh for the density of states, spin-polarised): 11 min on 16 vCPUs (AMD EPYC)."]}}